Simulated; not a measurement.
{"formula": "Fe3RhIr12", "space_group": "P4/mmm", "property": "orbital make-up of the electronic states", "method": {"name": "r²SCAN, with Löwdin's projections of the states", "program": "our DFT code", "known_error": "In our tests on 61 crystals, our DFT code and VASP agreed within 0.05 eV on a centre and 1 point on a share nine times in ten, but another choice of orbitals often changes a share by 10 to 60% of itself, and typically moves a centre by 0.1 eV, or by 0.3 for an early metal's d and 0.7 for a metal's p."}, "notes": ["Our DFT code projects the states on free atoms' orbitals, made orthogonal by Löwdin's method, and our own script averages over energy, so counts and shares are approximate.", "A shell's centre is the mean energy of the middle 80% of its filled states, over all its element's atoms, and its marks are the means around their 10% and 90% points. Its count includes its share of the bonds, so a formally empty shell has one too.", "Energies are from the Fermi level, and states are counted down to −12 eV. A shell may have gaps between its marks, so its centre is a mean and needn't be a level. Weight in a distant band can pull a mark far out, and the centre too.", "Densities of states are of both spins, and are converged to about 5%, except beside narrow peaks and in dips. Those at the Fermi level are averaged over about 0.1 eV, so beside a steep edge they take in its tail.", "The rest of the states lies in shells that aren't named, such as most elements' outer s, or in no orbital, as between the atoms. Most metals' empty p shells aren't projected on, so their neighbours' counts and shares take in part of that weight.", "These states are calculated without spin–orbit coupling, which would split Ir 5d.", "The remaining notes are on the crystal's structure and ground state.", "r²SCAN puts the magnetic metals Cr, Fe and Co too low in energy beside many of their compounds, so one that has been made can seem unstable, most of all where that element is among its competing phases.", "r²SCAN can give a metal moments that are too large, or that the real one lacks, and can choose the wrong order."], "values": {"filled_shells": {"Fe 3d": {"electrons_per_atom": 6.5, "centre_eV": -3.54, "lower_mark_eV": -5.9, "upper_mark_eV": -1.0}, "Rh 4d": {"electrons_per_atom": 8.1, "centre_eV": -3.69, "lower_mark_eV": -6.6, "upper_mark_eV": -1.0}, "Ir 5d": {"electrons_per_atom": 7.9, "centre_eV": -3.58, "lower_mark_eV": -6.4, "upper_mark_eV": -0.7}}, "states_at_the_fermi_level_per_eV_per_atom": 0.83, "mean_states_per_eV_per_atom_in_ranges_from_the_fermi_level": {"−1.5 to 0 eV": 1.09, "−0.3 to 0 eV": 0.99, "0 to 0.3 eV": 0.82, "0 to 1.5 eV": 0.94}, "shares_at_the_fermi_level_percent": {"Ir 5d": 72, "Fe 3d": 12, "Rh 4d": 8, "the rest": 8}, "states_at_the_fermi_level_per_eV_per_atom_of_its_element": {"Fe 3d": 0.53, "Rh 4d": 1.0, "Ir 5d": 0.8}}, "structure": {"cell": {"a": 3.811, "c": 15.272}, "sites": [["Fe", "1a", 0, 0, 0], ["Fe", "2g", 0, 0, 0.248], ["Rh", "1b", 0, 0, 0.5], ["Ir", "1c", 0.5, 0.5, 0], ["Ir", "1d", 0.5, 0.5, 0.5], ["Ir", "2h", 0.5, 0.5, 0.2494], ["Ir", "4i", 0, 0.5, 0.1249], ["Ir", "4i", 0, 0.5, 0.3743]], "relaxed_in": "r²SCAN", "starting_structure": "a calculated one from the Alexandria database"}, "ground_state": {"method": "r²SCAN", "program": "our DFT code", "energy_above_hull_meV_per_atom": 31, "magnetic_order": "antiferromagnetic"}, "notes_on_the_results": {"notes": ["Within 1.5 eV of the Fermi level the density of states, per eV and atom and averaged over about 0.1 eV, is highest (1.50) at +1.45 eV. Within 1.5 eV of the Fermi level it is lowest (0.66) at +0.70 eV."]}, "run_times": {"this_property": ["Our DFT code, r²SCAN single point with density of states (32 atoms, 225 k-points, 1,377-point k-mesh for the density of states, spin-polarised): 8.9 min on 16 vCPUs (Intel Xeon)."]}}